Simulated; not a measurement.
{"fragment": "H", "formula": "H", "covered_by": "C*, 4 in the cell, or 4.0 a nm²", "face": "Rh(111)", "about": "Part of a network of reactions for the thermal atomic layer deposition of Rh on itself. The slab was cut from the crystal at rev-vdW-DF2's lattice (a = 3.811 Å), and is 6.6 Å thick, with its lowest 50% of atoms held. In rev-vdW-DF2's tests of this slab with Cl, CO and an adatom, a finer k-mesh than the energies' moved an energy of adsorption by up to 0.01 eV (0.6%), a wider cell (where the site was the same) by 0.04 eV (2.1%), and more held layers by 0.06 eV (3.0%), where the percentages are of those energies' mean size. The clean slab has no moment in rev-vdW-DF2, but r²SCAN+rVV10 has a magnetic state that is 3 meV an atom lower, which isn't used.", "method": "Plane-wave PAW DFT in our DFT code. rev-vdW-DF2 made the structures and vibrations, from starts that learned potentials proposed, and r²SCAN+rVV10, optB88-vdW and RPBE are single points on those structures. optB88-vdW is close kin to rev-vdW-DF2, so their agreement shows little. RPBE has no dispersion, so it binds large fragments too weakly, to the slab and to each other. A star marks what is adsorbed. Energies are electronic, with no zero-point energy unless they say so. PET-MAD ran with D3 dispersion. The slab is Rh64, with its lowest 32 atoms held, in a cell of 1.01 nm² by 20 Å, with a dipole correction. Its k-mesh is 2×2 shifted for structures and 3×3 shifted for energies, which are extrapolated from a Gaussian smearing of 0.2 eV. Each energy had a search for lower electronic states. rev-vdW-DF2's also tested for a magnet, and the other methods have spin only where it found one. In a bond or a structure the slab's atoms are marked (s) and the layer's (l), and z is from the slab's highest atom under the layer alone. Atoms count as bonded within 1.22 times the sum of their covalent radii plus 0.1 Å, and hollows of different stacking aren't told apart. Wavenumbers are with the slab held still, so by the reduced mass the stretch of a bond to one of its atoms is too low, by up to about half where that atom is much the lighter. The layer is held still too, so the stretch of a heavy atom's bond to one of its light atoms can be several times too low. The layer's copies are spectators, and whatever the equation names is added to them. Every structure has that same count, which stay whole on the slab but are arranged anew, and its energy is taken against the layer alone, as its own search arranged it, which needn't be the lowest way. What is added can squeeze the spectators into the rest of a small cell, which can cost more than on a wide face at this coverage. Only a metal atom that is added, bare or in a complex, may bond to spectators, and not if one of its ligands is their like. Any other bond to one counts as another species, and so as another step. Whether such a layer would form, or last at a process's temperature, isn't tested here.", "the_layer_alone_in_rev-vdW-DF2": {"copies_by_their_bonds": {"C to 3 Rh": 4}}, "known_errors": ["Against 9 binding energies of H, O and small molecules on Ru, Rh and Ir, derived from measurements, the mean absolute error was 0.33 eV (29% of the mean size) in rev-vdW-DF2, 0.49 (43%) in r²SCAN+rVV10, 0.33 (29%) in optB88-vdW and 0.29 (25%) in RPBE. In rev-vdW-DF2, all of them were too strong. RPBE's error is mostly that of NH₃ and two alkanes, which it binds too weakly or not at all. In rev-vdW-DF2, 7 differences between them of over 0.2 eV (0.61 on average) were 25% off, and 100% had the right sign. So rev-vdW-DF2 missed our pass mark (0.2 eV and 25%, with differences under 50% off and 85% right in sign). Trends between faces are barely tested. No measured case had a halogen, a precursor or a large ligand, or was on Mo or a compound.", "That check is of clean faces. Among spectators only two values were checked, water's binding among O on Ru and CO's barrier to burning among O on Rh (with 0.44 of a layer, against the measured 0.5), and the mean absolute error was 0.18 eV (20% of the mean size) in rev-vdW-DF2, 0.33 (37%) in r²SCAN+rVV10, 0.18 (21%) in optB88-vdW and 0.27 (30%) in RPBE. These are too few for a pass.", "A lower arrangement may exist. A fragment that is no step's reactant has seldom had such a start.", "Of 161 random states and tops on covered faces, a search twice as long from another seed found one lower by over 0.1 eV for 29 (18%), by 1.12 eV at most, and only a higher one for 25. It found one for 1 of the 2 that had none.", "In 14 random cases with no spin in the narrower cells, VASP's r²SCAN+rVV10 gave the saddles' heights over their two ends within 0.008 eV of this program's on average (1.0% of their mean size), and 0.04 eV at worst."], "search": "The learned potential PET-MAD relaxed 56 starts, and then 32 changes to the lowest. Another learned potential relaxed the lowest again. DFT relaxed 3 of the proposed structures.", "reaction": "0.5 H2(g) → H*", "its_energy_eV": {"covered": {"rev-vdW-DF2": -0.41, "r²SCAN+rVV10": -0.52, "optB88-vdW": -0.35, "RPBE": -0.28, "range": "0.24 eV, 62% of their mean size (0.17 eV without RPBE)", "signs": "agree"}, "clean": {"rev-vdW-DF2": -0.52, "r²SCAN+rVV10": -0.64, "optB88-vdW": -0.46, "RPBE": -0.37}}, "rise_from_the_clean_face_eV": {"rev-vdW-DF2": 0.11, "r²SCAN+rVV10": 0.12, "optB88-vdW": 0.11, "RPBE": 0.1, "range": "0.02 eV, 18% of their mean size (0.01 eV without RPBE)", "signs": "agree"}, "in_rev-vdW-DF2": {"bonded": "H to 3 Rh", "bonded_on_the_clean_face": "H to 3 Rh", "bonds_to_the_slab_Å": {"H1–Rh(s)": [1.84, 1.84, 1.86]}, "bader_charge_e": -0.14, "work_function_eV": {"the_layer_alone": 5.79, "with_it": 5.78}, "wavenumbers_cm-1": "716 742 1174", "to_the_nearest_spectators_Å": ["H1–C(l) 3.18", "H1–C(l) 3.18", "H1–C(l) 4.08"], "structure_Å": "H1 0.00 0.00 1.03; Rh(s) -0.04 -1.55 0.04; Rh(s) -1.36 0.74 0.04; Rh(s) 1.31 0.75 -0.06; C(l) -0.04 -3.18 1.01; C(l) -2.78 1.55 1.01; C(l) 4.00 -0.80 0.99"}, "run_times": ["a search for a fragment's layers with the learned potential PET-MAD (78 atoms): 1,250 s on 16 vCPUs (AMD EPYC).", "anneals by molecular dynamics, and relaxations with a learned potential, and not DFT (68 atoms): 136 s on one shared H100.", "relaxations with a learned potential, and not DFT, 2 runs (68 to 69 atoms): 1 s each on one shared H100.", "rev-vdW-DF2 relaxation of a slab in our DFT code, 7 runs (68 to 69 atoms): 26 to 57 s each on 16 vCPUs (AMD EPYC, Intel Xeon).", "rev-vdW-DF2 single point on a slab in our DFT code, with a search for lower electronic states, 4 runs (68 to 69 atoms): 32 to 359 s each on 16 vCPUs (AMD EPYC, Intel Xeon).", "a search for a fragment's poses with the learned potential PET-MAD (65 atoms): 43 s on 16 vCPUs (AMD EPYC).", "a search for a fragment's poses among spectators with the learned potential PET-MAD (69 atoms): 115 s on 16 vCPUs (AMD EPYC).", "r²SCAN+rVV10 single point on a slab in our DFT code, with a search for lower electronic states, 2 runs (68 to 69 atoms): 130 to 235 s each on 16 vCPUs (AMD EPYC, Intel Xeon).", "optB88-vdW single point on a slab in our DFT code, with a search for lower electronic states, 2 runs (68 to 69 atoms): 42 to 72 s each on 16 vCPUs (AMD EPYC, Intel Xeon).", "RPBE single point on a slab in our DFT code, with a search for lower electronic states, 2 runs (68 to 69 atoms): 41 to 45 s each on 16 vCPUs (AMD EPYC).", "rev-vdW-DF2 force constants of an adsorbate by finite differences in our DFT code (69 atoms): 147 s on 16 vCPUs (AMD EPYC)."]}